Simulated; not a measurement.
{"formula": "KIrF6", "space_group": "R-3", "property": "Bader charges", "method": {"name": "r²SCAN, with Bader's analysis of the density", "program": "our DFT code", "known_error": "In our tests on over 100 crystals, our DFT code's and VASP's mean charges of an element differed by 0.01 e in the median, and by about 0.3 e at most, in perchlorates, where our DFT code's match a calculation with all the electrons."}, "notes": ["A Bader charge is not an oxidation state: in a salt it's usually smaller, and in an alloy it also counts how the atoms share the space.", "Our own script averages the atoms' charges, and gives any maximum of the density on a bond between two like atoms of a non-metal or metalloid to those atoms.", "The values leave out spin–orbit coupling.", "The remaining notes are on the crystal's structure and ground state.", "The magnetic orders were compared without spin–orbit coupling, which is strong on Ir, and can change which is lowest.", "r²SCAN can choose the wrong magnetic order, or give one to a crystal that really has none."], "caution": "The crystal's structure or ground state is in some doubt; see the notes after the results.", "structure": {"cell": {"a": 7.437, "c": 7.307}, "sites": [["K", "3a", 0, 0, 0], ["Ir", "3b", 0, 0, 0.5], ["F", "18f", 0.0632, 0.2295, 0.6524]], "relaxed_in": "r²SCAN", "starting_structure": "a calculated one from the Materials Cloud three-dimensional crystals database, as copied in the data set Massive Atomic Diversity"}, "values": {"mean_charges_e": {"K": 0.93, "Ir": 2.51, "F": -0.57}, "mean_basin_volumes_Å3": {"K": 19.3, "Ir": 10.7, "F": 14.4}}, "ground_state": {"method": "r²SCAN", "program": "our DFT code", "energy_above_hull_meV_per_atom": 0, "magnetic_order": "antiferromagnetic"}, "notes_on_the_results": {"notes": ["The remaining notes are on the crystal's structure and ground state.", "In its magnetic order, a distortion strains the crystal by up to 1.6% and shifts atoms by up to 0.04 Å, which is averaged out in the structure that is given.", "Without a U, the gap in r²SCAN of a compound with moments on an open d shell can be several times too narrow.", "By the formula's charges, its Ir has four 5d electrons, and in an octahedron spin–orbit coupling usually leaves such an ion with no moment (J = 0). So the real crystal may well have no moments on Ir, and no order of them. In our tests K₂OsBr₆ and Ba₂YIrO₆ kept their moments even with the coupling, though both are really non-magnetic (Warzanowski et al., doi:10.1103/PhysRevB.108.125120, 2023; and Hammerath et al., arXiv:1707.06027, 2017)."]}, "run_times": {"this_property": ["Our DFT code, r²SCAN single point with Bader charges (16 atoms, 160 k-points, spin-polarised): 29 s on 16 vCPUs (AMD EPYC)."]}}